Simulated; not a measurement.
{"formula": "CsErCdTe3", "space_group": "Cmcm", "property": "lattice thermal conductivity", "of": {"temperature_K": 300}, "method": {"name": "the phonons' Boltzmann equation with three-phonon, four-phonon and isotope scattering, and wave-like tunnelling between branches, on forces from r²SCAN+rVV10", "program": "Our DFT code, phono3py 4.13 and FourPhonon 1.3, with our own scripts for the force constants", "known_error": "In our test of r²SCAN near 300 K on 44 crystals that are bonded in three dimensions, it lay typically 13% above single crystals' measured values and 50% above polycrystals', and one in ten was off by a factor of 2."}, "notes": ["The conductivity is a mean over directions, for the perfect lattice as it is at 0 K, whether or not that survives to this temperature.", "The force constants were fitted to the forces in 118 randomly displaced supercells, with Born charges found by perturbation theory in our DFT code with r²SCAN.", "The strongest bonds set the cubic forces' share, which says little of a loosely held atom.", "The carriers' medians are weighted by the heat that each mode carries, and that of the free path needn't be the product of the other two. These medians follow whichever modes still carry the heat, so more scattering can raise them.", "The carriers' speed along a direction is only its part that way, and the figures that name no direction are of the mean.", "Branches are counted from the lowest at each wavevector.", "The phonons' mesh has 750 wavevectors, and a listed mode's share of the heat is that of all its equivalent wavevectors together. The modes nearest Γ also stand for the longer waves that the mesh misses, so their shares, and those of the lowest frequencies, depend on the mesh.", "Tunnelling between branches is in the conductivity, and is left out of the shares of the heat and of the medians.", "The 4f levels of Er, which scatter phonons and hold heat in a real crystal, are left out.", "An element's sites are numbered in the order in which the structure lists them.", "Wavevectors q are in the reciprocal axes of the conventional cell. After ≡ comes the shortest equivalent one.", "Our tests of these vibrations against measurement had no crystal with a partly filled 4f shell in the core.", "The values leave out spin–orbit coupling.", "The remaining notes are on the crystal's structure and ground state.", "Er is calculated as trivalent, with its 4f electrons held in the core, so their moment and levels are left out. Its PAW file is pslibrary's, regenerated with an added f projector that was set by agreement with VASP.", "The gap in r²SCAN+rVV10 is typically 20 to 30% too narrow, by our tests.", "With spin–orbit coupling a gap in r²SCAN+rVV10 is usually too narrow, so it needn't be nearer the real one than the gap without.", "The ground state's values with spin–orbit coupling are our DFT code's without it, plus the changes that VASP finds in r²SCAN, since our DFT code can't add it with our PAW files that hold 4f electrons in the core."], "caution": "The crystal's structure or ground state is in some doubt; see the notes after the results.", "structure": {"cell": {"a": 4.465, "b": 16.732, "c": 11.707}, "sites": [["Cs", "4c", 0, 0.2511, 0.25], ["Er", "4a", 0, 0, 0], ["Cd", "4c", 0, 0.5416, 0.25], ["Te", "4c", 0, 0.9362, 0.25], ["Te", "8f", 0, 0.3762, 0.5435]], "relaxed_in": "r²SCAN+rVV10", "starting_structure": "a measured one from the Crystallography Open Database"}, "values": {"conductivity_W_per_m_K": 1.1, "conductivity_by_axis_W_per_m_K": {"a": 1.6, "b": 0.47, "c": 1.2}, "isotopically_pure_conductivity_W_per_m_K": 1.1, "conductivity_in_100_nm_grains_W_per_m_K": 0.88, "conductivity_by_axis_within_one_100_nm_grain_W_per_m_K": {"a": 1.3, "b": 0.38, "c": 0.97}, "frequency_below_which_heat_is_carried_in_100_nm_grains_cm-1": {"50%": 34, "90%": 87}, "percent_of_heat_by_the_lowest_three_branches_in_100_nm_grains": 49, "lattice_thermal_diffusivity_mm2_per_s": 0.98, "isochoric_heat_capacity_MJ_per_m3_K": 1.12, "heat_carriers": {"median_free_path_nm": 16, "median_speed_km_per_s": 1.3, "median_lifetime_ps": 12, "percent_of_heat_capacity_that_carries_half_the_heat": 2.5}, "heat_carriers_along_the_best_direction": {"median_speed_km_per_s": 1.1, "median_lifetime_ps": 12, "percent_of_heat_capacity_that_carries_half_the_heat": 1.7}, "heat_carriers_along_the_worst_direction": {"median_speed_km_per_s": 0.7, "median_lifetime_ps": 15, "percent_of_heat_capacity_that_carries_half_the_heat": 0.77}, "frequency_below_which_heat_is_carried_cm-1": {"50%": 31, "90%": 77}, "percent_of_heat_by_frequency_cm-1": {"0 to 20": 26, "20 to 40": 41, "40 to 60": 17, "60 to 80": 7, "80 to 100": 2, "100 to 120": 3, "over 120": 4}, "percent_of_heat_by_branch": {"1": 16, "2": 19, "3": 22, "4": 8, "5": 8, "6": 2, "7 to 36": 26}, "modes_that_carry_the_most_heat": [{"branch": 3, "at": "q = (1/15, 0, 0)", "equivalent_wavevectors": 2, "frequency_cm-1": 15, "speed_km_per_s": 2.9, "lifetime_ps": 100, "percent_of_heat": 3.8}, {"branch": 3, "at": "q = (1/15, 1/5, 1/5)", "equivalent_wavevectors": 8, "frequency_cm-1": 24, "speed_km_per_s": 2.6, "lifetime_ps": 16, "percent_of_heat": 1.6}, {"branch": 3, "at": "q = (1/15, 0, 1/5)", "equivalent_wavevectors": 4, "frequency_cm-1": 22, "speed_km_per_s": 2.8, "lifetime_ps": 22, "percent_of_heat": 1.4}, {"branch": 3, "at": "q = (0, 1/5, 1/5)", "equivalent_wavevectors": 4, "frequency_cm-1": 19, "speed_km_per_s": 2.9, "lifetime_ps": 20, "percent_of_heat": 1.4}, {"branch": 3, "at": "q = (0, 0, 1/5)", "equivalent_wavevectors": 2, "frequency_cm-1": 18, "speed_km_per_s": 3.0, "lifetime_ps": 28, "percent_of_heat": 1.4}, {"branch": 2, "at": "q = (0, 0, 1/5)", "equivalent_wavevectors": 2, "frequency_cm-1": 10, "speed_km_per_s": 1.7, "lifetime_ps": 84, "percent_of_heat": 1.3}, {"branch": 3, "at": "q = (1/15, 1/5, 0)", "equivalent_wavevectors": 4, "frequency_cm-1": 17, "speed_km_per_s": 2.7, "lifetime_ps": 23, "percent_of_heat": 1.2}, {"branch": 2, "at": "q = (1/15, 0, 0)", "equivalent_wavevectors": 2, "frequency_cm-1": 9, "speed_km_per_s": 1.7, "lifetime_ps": 85, "percent_of_heat": 1.2}], "heat_capacity_weighted_anharmonic_linewidth_percent_of_frequency": 2.1, "cubic_forces_at_classical_thermal_displacements_percent_of_harmonic": 22, "four_phonon_percent_of_heat_carrying_phonons_scattering": 13, "tunnelling_percent_of_conductivity": 7}, "ground_state": {"method": "r²SCAN+rVV10", "program": "our DFT code", "energy_above_hull_meV_per_atom": 0, "magnetic_order_without_4f_moments": "none"}, "notes_on_the_results": {"notes": ["The conductivity would be 15% higher without four-phonon scattering, and 1% lower in the relaxation-time approximation.", "Our own correction for the longest sound waves, which phono3py's mesh samples poorly, gives 8% of the conductivity.", "The grains' walls are taken to scatter every phonon. The conductivity in grains includes 0.07 W/(m K) of tunnelling, which was calculated again with the walls' scattering added to the modes' widths. The values by axis within one grain include tunnelling.", "Tunnelling isn't calculated again for the mean values without four-phonon scattering and with one isotope of each element, but is held at 0.07 W/(m K).", "By the fitted force constants, the lowest optical mode at Γ is 31 cm⁻¹, with 41% of its kinetic energy on Te (32% on Te2), 31% on Er and 26% on Cs; and the lowest mode of the waves that double the cell, at the zone-boundary point q = (1, 0, 0) ≡ (0, 1, 0), is 18 cm⁻¹, moving the atoms mostly along c, with 52% of its kinetic energy on Te (28% on Te2 and 24% on Te1), 32% on Er and 15% on Cd. Under 40 cm⁻¹ the fit can be off by tens of cm⁻¹, and can hide a weak instability. A mode can be low because its atoms are heavy, so these shares needn't show which atom is held most loosely.", "A separate calculation of its harmonic spectrum, by frozen waves, found no imaginary mode at its own wavevectors.", "The remaining notes are on the crystal's structure and ground state.", "The ground state's band edges weren't searched for again with spin–orbit coupling, so its gap with that may be too wide."]}, "run_times": {"this_property": ["Drawing of randomly displaced supercells: 1 s on 4 vCPUs (AMD EPYC).", "Our DFT code, r²SCAN+rVV10 single point, 50 runs: from 26 s (48 atoms, 4 k-points) to 2.9 min (60 atoms, 4 k-points) on 4 vCPUs, summing to 55 min.", "Our DFT code, r²SCAN+rVV10 single point, 64 runs: from 10 s (48 atoms, 4 k-points) to 51 s (60 atoms, 2×2×2 k-mesh) on 16 vCPUs, summing to 27 min.", "Our DFT code, r²SCAN+rVV10 single point, 8 runs: from 3 s (48 atoms, 2×2×2 k-mesh) to 4 s (60 atoms, 8 k-points) on one H100 GPU, summing to 31 s.", "Our DFT code, r²SCAN DFPT permittivity and Born charges with their ground state (12 atoms, 48 k-points, 256-point k-mesh for the field's response in a reduced basis): 3.3 min on 16 vCPUs (AMD EPYC).", "phono3py and FourPhonon, phonon Boltzmann transport with three-phonon scattering and randomly sampled four-phonon processes, after a fit of force constants to given forces (12 atoms, 750 three-phonon q-points): 4.0 min on 16 vCPUs (AMD EPYC).", "Together these used 13 vCPU-hours and 31 s of an H100."]}}